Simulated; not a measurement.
{"formula": "Sr2InPbP", "space_group": "P2_1/m", "property": "orbital make-up of the electronic states", "method": {"name": "r²SCAN+rVV10, with Löwdin's projections of the states", "program": "our DFT code", "known_error": "In our tests on 61 crystals, our DFT code and VASP agreed within 0.05 eV on a centre and 1 point on a share nine times in ten, but another choice of orbitals often changes a share by 10 to 60% of itself, and typically moves a centre by 0.1 eV, or by 0.3 for an early metal's d and 0.7 for a metal's p."}, "notes": ["Our DFT code projects the states on free atoms' orbitals, made orthogonal by Löwdin's method, and our own script averages over energy, so counts and shares are approximate.", "A shell's centre is the mean energy of the middle 80% of its filled states, over all its element's atoms, and its marks are the means around their 10% and 90% points. Its count includes its share of the bonds, so a formally empty shell has one too.", "Energies are from the Fermi level, and states are counted down to −17 eV. A shell may have gaps between its marks, so its centre is a mean and needn't be a level. Weight in a distant band can pull a mark far out, and the centre too.", "Densities of states are of both spins, and are converged to about 5%, except beside narrow peaks and in dips. Those at the Fermi level are averaged over about 0.1 eV, so beside a steep edge they take in its tail.", "The rest of the states lies in shells that aren't named, such as most elements' outer s, or in no orbital, as between the atoms. Most metals' empty p shells aren't projected on, so their neighbours' counts and shares take in part of that weight.", "The empty d shell of Sr is projected on for the shares, and not for the counts.", "The d shell of Sr is wide enough to take in part of the neighbours' states, so its weight at the Fermi level can be too high.", "These states are calculated without spin–orbit coupling, which would split In 5p and Pb 6p."], "caution": "The crystal's structure or ground state is in some doubt; see the notes after the results.", "structure": {"cell": {"a": 7.858, "b": 4.608, "c": 9.348, "beta": 105.78}, "sites": [["Sr", "2e", 0.1694, 0.25, 0.3891], ["Sr", "2e", 0.2278, 0.25, 0.9781], ["In", "2e", 0.518, 0.25, 0.7191], ["Pb", "2e", 0.7024, 0.25, 0.3039], ["P", "2e", 0.8442, 0.25, 0.8257]], "relaxed_in": "r²SCAN+rVV10", "starting_structure": "a calculated one from the Alexandria database"}, "values": {"filled_shells": {"In 5s": {"electrons_per_atom": 1.2, "centre_eV": -6.26, "lower_mark_eV": -10.2, "upper_mark_eV": -4.1}, "In 5p": {"electrons_per_atom": 2.1, "centre_eV": null, "lower_mark_eV": null, "upper_mark_eV": -1.1}, "Pb 6s": {"electrons_per_atom": 1.6, "centre_eV": -8.67, "lower_mark_eV": -9.5, "upper_mark_eV": -4.7}, "Pb 6p": {"electrons_per_atom": 3.4, "centre_eV": -1.83, "lower_mark_eV": -4.6, "upper_mark_eV": -0.9}, "P 3p": {"electrons_per_atom": 4.6, "centre_eV": -2.36, "lower_mark_eV": -4.2, "upper_mark_eV": -1.2}}, "states_at_the_fermi_level_per_eV_per_atom": 0.033, "mean_states_per_eV_per_atom_in_ranges_from_the_fermi_level": {"−1.5 to 0 eV": 0.45, "−0.3 to 0 eV": 0.017, "0 to 0.3 eV": 0.26, "0 to 1.5 eV": 0.42}, "shares_at_the_fermi_level_percent": {"Sr 4d": 44, "In 5p": 31, "Pb 6p": 10, "P 3p": 6, "In 5s": 3, "the rest": 5}, "states_at_the_fermi_level_per_eV_per_atom_of_its_element": {"Sr 4d": 0.037, "In 5s": 0.005, "In 5p": 0.051, "Pb 6s": 0.0, "Pb 6p": 0.017, "P 3p": 0.009}}, "ground_state": {"method": "r²SCAN+rVV10", "program": "our DFT code", "energy_above_hull_meV_per_atom": 52, "magnetic_order": "none"}, "notes_on_the_results": {"notes": ["Part of In 5p lies far down, among the s bands, which pull its lower mark down to −9.4 eV, and can pull its centre too, which comes out at −3.49 eV, so neither is given as a value.", "Within 1.5 eV of the Fermi level the density of states, per eV and atom and averaged over about 0.1 eV, is highest (0.94) at the lower end of that range. Within 1.5 eV of the Fermi level it is lowest (0.016) at −0.15 eV.", "The remaining notes are on the crystal's structure and ground state.", "The ground state's bands, in r²SCAN+rVV10, touch or overlap only slightly, and that functional can close a real gap."]}, "run_times": {"this_property": ["Our DFT code, r²SCAN+rVV10 single point with density of states, 2 runs (10 atoms, 160 k-points, 1,008-point k-mesh for the density of states): 72 to 74 s each on 16 vCPUs (Intel Xeon).", "Of these, the runs added for the analysis of the shells (methods run: r²SCAN+rVV10) used 20 vCPU-minutes.", "Of these, the runs added for the analysis of the Fermi level (methods run: r²SCAN+rVV10) used 19 vCPU-minutes.", "A calculation may also rest on runs that weren't added for it."]}}